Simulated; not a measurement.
{"formula": "Cu2NiMn3O8", "space_group": "R-3m", "property": "surface energy and band edges", "of": {"face": "(0 1 -1 2)", "terminations": ["2 O, with NiMn at 0.15 Å beneath it as cut", "Cu, with Mn2O4 at 1.03 Å beneath it as cut"]}, "method": {"name": "r²SCAN on a slab, with HSE06 for the band edges that are marked so", "program": "dft", "known_error": "Magnets with a gap are untested, and on ten faces of other crystals ionisation energies were on average 0.8 eV too low in r²SCAN and 0.4 eV off in HSE06, and up to 1.7 and 1.1 too low."}, "notes": ["The slab was started in the crystal's magnetic order, and no other was tried at the face.", "The band edges given are the crystal's own.", "The surface stress is rough: in our test on one face of a metal, it went from 0.8 to 1.9 N/m with the mesh and the thickness.", "The moments are sizes, for each element's outermost atoms, however deep those lie. Each is within a sphere whose radius is about 0.4 of its atom's shortest bond, so a change in that bond at the face changes the value by that alone.", "The cut breaks 8.8 Mn–O (1.91 to 1.97 Å), 5.9 Cu–O (1.98 Å) and 2.9 Ni–O (2.03 Å) bonds per nm², for the two new faces together.", "The slab's two sides differ, so its energy and stress are their means, and any pair of numbers is in the order of the terminations.", "In r²SCAN+U (U = 2.4 eV on Ni and 1.7 eV on Mn) the crystal is a metal. Here it's relaxed and cut without the U, which our slabs keep only for closed shells, or for magnets with a clear gap. The slab's d or f electrons may still have settled in other orbitals than the crystal's, which isn't checked directly.", "The slab's atoms weren't shaken in DFT, so any distortion that orders the orbitals at the face may have been missed. In our tests with a U on six faces whose ions have a choice of orbitals, shaking lowered two surface energies, by 12 and 23%.", "The slab is bare and stoichiometric. A learned potential (PET-OMat) chose its cut and starting positions, from which r²SCAN relaxed it, with its middle held. A reconstruction may have been missed.", "The remaining notes are on the crystal's structure and ground state.", "r²SCAN can choose the wrong magnetic order, or give one to a crystal that really has none."], "caution": "Some of these results are doubtful; see the notes after them.", "values": {"mean_surface_energy_J_per_m2": 1.05, "ionisation_energy_eV": [5.31, 4.88], "electron_affinity_eV": [5.0, 4.57], "ionisation_energy_hse06_eV": [5.12, 4.98], "electron_affinity_hse06_eV": [4.42, 4.27], "work_function_eV": [5.26, 4.83], "mean_tensile_surface_stress_averaged_over_directions_N_per_m": 1.2, "outer_atoms_move_out_from_slab_middle_A": [{"O": -0.13}, {"Cu": -0.72}], "moment_within_spheres_of_topmost_atoms_μB": [{"Ni": 0.79, "Mn": 3.15}, {"Ni": 1.54, "Mn": 3.11}], "their_moment_within_spheres_in_the_crystal_μB": [{"Ni": 1.57, "Mn": 2.68}, {"Ni": 1.57, "Mn": 2.68}]}, "structure": {"cell": {"a": 5.792, "c": 14.433}, "sites": [["Cu", "6c", 0, 0, 0.3753], ["Ni", "3a", 0, 0, 0], ["Mn", "9d", 0.5, 0, 0.5], ["O", "6c", 0, 0, 0.2384], ["O", "18h", 0.151, 0.849, 0.0941]], "relaxed_in": "r²SCAN", "starting_structure": "a calculated one from the Materials Project", "slab": {"atoms": 70, "thickness_A": 20.6, "surface_cell": {"a": 5.86, "b": 5.79, "gamma": 90.0}}}, "ground_state": {"method": "r²SCAN", "program": "dft", "energy_above_hull_meV_per_atom": 0, "magnetic_order": "ferrimagnetic"}, "notes_on_the_results": {"notes": ["The slab has next to no gap. That may be because its faces have states of their own or charge passes between them, but also because its d or f electrons have filled other orbitals than in the crystal, so all its values are doubtful.", "HSE06 was run on a mesh that is coarse for a slab with no gap, so its band edges are less sure.", "HSE06 changes the step in potential across the face by 0.7 eV, far more than usual, so its band edges are less sure.", "Another cut of this face gives 1.06 J/m², as the mean of its two sides.", "The remaining notes are on the crystal's structure and ground state.", "Without a U, the gap in r²SCAN of a compound with moments on an open d shell can be several times too narrow."]}, "run_times": {"this_property": ["The learned potential PET-OMat, first guess at the structure, which DFT may not use (14 atoms): 10 s on 4 vCPUs (AMD EPYC).", "The learned potential PET-OMat, screening and relaxations of candidate slabs, 4 runs: from 2.5 min (at most 187 atoms, 1 face) to 6.3 min (at most 96 atoms, 12 faces) on 16 vCPUs (AMD EPYC), summing to 16 min.", "r²SCAN single point, 28 runs (spin-polarised): from 37 s (28 atoms, 105 k-points) to 16 min (140 atoms, 60 k-points, cell with vacuum) on 16 vCPUs (AMD EPYC), summing to 1.9 h.", "r²SCAN single point, 3 runs (14 atoms, spin-polarised): from 28 s (175 k-points) to 50 s (225 k-points) on 4 vCPUs (AMD EPYC), summing to 1.8 min.", "r²SCAN single point, 2 runs (140 atoms, 49 k-points, spin-polarised, cell with vacuum): 24 to 28 min each on 32 vCPUs.", "r²SCAN relaxation in a fixed cell, 13 runs (spin-polarised, cell with vacuum): from 55 s (42 atoms, 16 k-points, 6 steps) to 15 min (84 atoms, 25 k-points, 10 steps) on 16 vCPUs (AMD EPYC), summing to 65 min.", "r²SCAN relaxation in a fixed cell (140 atoms, 25 k-points, spin-polarised, cell with vacuum, 7 steps): 13 min on 32 vCPUs (AMD EPYC).", "r²SCAN single point with band energies, 4 runs (spin-polarised, cell with vacuum): from 5.5 min (140 atoms, 15 k-points, bands at 18 k-points) to 20 min (140 atoms, 60 k-points, bands at 22 k-points) on 16 vCPUs (AMD EPYC), summing to 41 min.", "r²SCAN single point with band energies, 2 runs (14 atoms, bands at 1 k-point, spin-polarised): 10 s (4×4×4 k-mesh) and 14 s (5×5×5 k-mesh) on 4 vCPUs (AMD EPYC).", "r²SCAN single point with band energies (140 atoms, 49 k-points, bands at 20 k-points, spin-polarised, cell with vacuum): 27 min on 32 vCPUs (Intel Xeon).", "HSE06 single point with band energies, 2 runs (14 atoms, 4×4×4 k-mesh, bands at 3 k-points, spin-polarised): 38 to 46 s each on 16 vCPUs (AMD EPYC).", "PBEsol+U single point, 6 runs (14 atoms, 16 k-points, spin-polarised): 4 to 8 s each on 4 vCPUs (Intel Xeon), summing to 33 s.", "PBEsol+U search for the lowest filling of the orbitals (14 atoms, 16 k-points, spin-polarised, light settings): 8 s on 4 vCPUs (Intel Xeon Platinum 8488C).", "HSE06 single point, 4 runs (spin-polarised, cell with vacuum): from 9.2 min (42 atoms, 16 k-points) to 17 min (84 atoms, 8 k-points) on 16 vCPUs (AMD EPYC), summing to 47 min.", "HSE06 single point (84 atoms, 9 k-points, spin-polarised, cell with vacuum): 9.6 min on 32 vCPUs (AMD EPYC).", "Together these used 130 vCPU-hours.", "These runs were for 6 cuts of its faces together."]}}